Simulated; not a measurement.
{"formula": "Ca2MnWN4", "space_group": "Pmn2_1", "property": "orbital make-up of the electronic states", "method": {"name": "r²SCAN, with Löwdin's projections of the states", "program": "our DFT code", "known_error": "In our tests on 61 crystals, our DFT code and VASP agreed within 0.05 eV on a centre and 1 point on a share nine times in ten, but another choice of orbitals often changes a share by 10 to 60% of itself, and typically moves a centre by 0.1 eV, or by 0.3 for an early metal's d and 0.7 for a metal's p."}, "notes": ["Our DFT code projects the states on free atoms' orbitals, made orthogonal by Löwdin's method, and our own script averages over energy, so counts and shares are approximate.", "A shell's centre is the mean energy of the middle 80% of its filled states, over all its element's atoms, and its marks are the means around their 10% and 90% points. Its count includes its share of the bonds, so a formally empty shell has one too.", "What a shell has below the lowest energy that is counted, as in the 2s bands of N, O and F, is left out, so its count can be short.", "Energies are from the valence-band top, and states are counted down to −12 eV. A shell may have gaps between its marks, so its centre is a mean and needn't be a level. Weight in a distant band can pull a mark far out, and the centre too.", "The shares of the highest filled and the lowest empty state are means over any states that are degenerate with them. Those within 0.3 eV can differ, since a flatter band nearby can outweigh that state.", "The rest of the states lies in shells that aren't named, such as most elements' outer s, or in no orbital, as between the atoms. At the lowest empty state it is so large that the named shells are a poor description. Most metals' empty p shells aren't projected on, so their neighbours' counts and shares take in part of that weight.", "The empty d shell of Ca is projected on for the shares, and not for the counts.", "The d shell of Ca is wide enough to take in part of the neighbours' states, so its weight in the filled states can be too high.", "These states are calculated without spin–orbit coupling, which would split W 5d.", "The remaining notes are on the crystal's structure and ground state.", "r²SCAN can choose the wrong magnetic order, or give one to a crystal that really has none."], "caution": "The crystal's structure or ground state is in some doubt; see the notes after the results.", "values": {"filled_shells": {"Mn 3d": {"electrons_per_atom": 5.2, "centre_eV": -2.1, "lower_mark_eV": -4.3, "upper_mark_eV": -0.2}, "W 5d": {"electrons_per_atom": 3.6, "centre_eV": -4.11, "lower_mark_eV": -4.9, "upper_mark_eV": -2.2}, "N 2p": {"electrons_per_atom": 4.4, "centre_eV": -2.88, "lower_mark_eV": -4.6, "upper_mark_eV": -0.9}}, "shares_within_0.3_eV_of_the_valence_band_top_percent": {"N 2p": 43, "Mn 3d": 40, "Ca 3d": 6, "W 5d": 5, "the rest": 6}, "shares_within_0.3_eV_of_the_conduction_band_bottom_percent": {"Ca 3d": 24, "Mn 3d": 21, "W 5d": 19, "N 2p": 9, "the rest": 26}, "shares_of_the_highest_filled_state_percent": {"N 2p": 50, "Mn 3d": 37, "Ca 3d": 4, "W 5d": 4, "the rest": 5}, "shares_of_the_lowest_empty_state_percent": {"Ca 3d": 20, "W 5d": 14, "Mn 3d": 8, "N 2p": 8, "the rest": 50}}, "structure": {"cell": {"a": 7.095, "b": 6.337, "c": 5.435}, "sites": [["Ca", "4b", 0.2475, 0.1811, 0], ["Mn", "2a", 0, 0.3327, 0.4887], ["W", "2a", 0, 0.6608, 0.9772], ["N", "2a", 0, 0.3939, 0.119], ["N", "2a", 0, 0.628, 0.6397], ["N", "4b", 0.2266, 0.8079, 0.0504]], "relaxed_in": "r²SCAN", "starting_structure": "a calculated one from the Alexandria database"}, "ground_state": {"method": "r²SCAN", "program": "our DFT code", "energy_above_hull_meV_per_atom": 21, "magnetic_order": "antiferromagnetic"}, "notes_on_the_results": {"notes": ["The remaining notes are on the crystal's structure and ground state.", "Without a U, the gap in r²SCAN of a compound with moments on an open d shell can be several times too narrow."]}, "run_times": {"this_property": ["Our DFT code, r²SCAN single point with density of states, 2 runs (32 atoms, 4×4×4 k-mesh, 8×8×8 k-mesh for the density of states, spin-polarised): 4.1 to 4.5 min each on 16 vCPUs (AMD EPYC).", "Of these, the runs added for the analysis of the shells (methods run: r²SCAN) used 71 vCPU-minutes.", "Of these, the runs added for the analysis of the band edges (methods run: r²SCAN) used 66 vCPU-minutes.", "A calculation may also rest on runs that weren't added for it."]}}